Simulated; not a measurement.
{"material": "amorphous Ta₀.₇Ho₀.₃O₂.₂ on GaN", "family": "amorphous insulators on GaN and silicon carbide", "design": {"channel": "GaN", "host": "Ta", "guest": "Ho", "share": 0.3, "nitrogen": 0}, "what": "one periodic stack of amorphous Ta₀.₇Ho₀.₃O₂.₂ and GaN(0001), with two interfaces", "formula": "Ga120Ho9Ta21H18N120O75", "method": "Quenched from the melt with the learned potential PET-MAD, and partly relaxed in r²SCAN (our DFT code) with the channel's inner planes held. The barriers use this stack's line-up, HSE06 edges for the channel, and dielectric-dependent PBE0 edges for the vibrating glass. The channel is two mirrored halves, whose backs are capped with hydrogen and face each other across a gap.", "check_against_measurements": {"summary": "Barriers for holes were compared with 18 photoemission values from three groups, mostly of simple oxides on GaN. A change of insulator within one group's values was 0.63 eV off, against 1.03 eV for predicting no change, but among the metal oxides alone it was hardly better than predicting no change. Barriers for electrons failed the same check (1.6 eV off, no better than no change), and oxynitrides, the interface's own dipole and the other properties are unchecked.", "properties": {"barrier for holes": {"bar": "missed, with an error in a change of 0.63 eV, where 0.5 was allowed and predicting no change gives 1.03", "least_change_taken_as_resolved": "0.65 eV"}}, "failed": {"barrier for electrons": "an error in a change of 1.63 eV, against a bar of 0.50 and 1.60 for predicting no change"}}, "known_limit": "Against 12 measured cases on GaN and SiC, ten of this method's conduction edges were within about 0.8 eV, as often high as low. MgO's was about 3 eV too low, and that of an oxide of Al and Ti 1.5 eV too high. So a change in the barrier for electrons between insulators was no better than predicting none. Where our DFT code holds a lanthanide's 4f shell in the core, it uses pslibrary's PAW files with an added f projector. That projector was set by agreement with VASP, so a repeat in VASP isn't wholly independent.", "caveats": ["The learned potential treated Ho as Y. DFT has Ho with its 4f shell in the core, so the edges leave out any 4f levels.", "By our own rule, a cell is partly crystallised if its cations' strongest Bragg peak is over half a perfect crystal's. Glassy ones have 0.15 to 0.4 of it, and some lie between.", "The hybrid's gaps of these glasses can miss those of real films by about 2 eV either way. Silica's is 9.9 eV against a measured 8.9 (Afanas'ev and Stesmans, 2000), and MgO's barriers on GaN are 2.3 eV for holes and 0.1 for electrons, against a measured 1.2 and 2.8 (Supardan and colleagues, 2019)."], "against_photoemission": "This very pair wasn't compared. In the check's Ta₂O₅ on GaN, the insulator's conduction edge over the channel's valence edge is 0.78 eV above one group's measured value, and the barrier for holes is 0.44 eV above one group's measured value. This design may miss by another amount.", "quench_ps": 13.8, "partly_crystallised": false, "strongest_bragg_peak_of_the_cations": 0.364, "barriers_ev": {"electrons": 1.041, "holes": 1.571}, "r2scan_gap_at_one_k_point_ev": 2.413, "largest_force_left_ev_angstrom": 0.115, "structure_from_learned_potential": {"lattice_angstrom": [[9.567, 5.524, 0.0], [-9.567, 5.524, 0.0], [0.0, 0.0, 44.463]], "sites_fractional": [["Ga", 0.9991, 0.5028, 0.6345], ["Ga", 0.1715, 0.8396, 0.6318], ["Ga", 0.0002, 0.0008, 0.6292], ["Ga", 0.1647, 0.3349, 0.6295], ["Ga", 0.3305, 0.6666, 0.6307], ["Ga", 0.3345, 0.1724, 0.6318], ["Ga", 0.5035, 0.5026, 0.6308], ["Ga", 0.6649, 0.8334, 0.6329], ["Ga", 0.501, 0.0033, 0.6319], ["Ga", 0.6662, 0.3342, 0.6293], ["Ga", 0.8386, 0.6729, 0.6307], ["Ga", 0.8333, 0.1712, 0.6293], ["N", 0.1631, 0.6684, 0.6175], ["N", 0.3355, 0.0052, 0.617], ["N", 0.1664, 0.1683, 0.616], ["N", 0.3341, 0.5012, 0.6168], ["N", 0.4984, 0.8338, 0.6175], ["N", 0.501, 0.3357, 0.616], ["N", 0.6703, 0.6707, 0.6169], ["N", 0.8315, 0.0007, 0.6169], ["N", 0.6663, 0.167, 0.6158], ["N", 0.8357, 0.5044, 0.6173], ["N", 0.0047, 0.8375, 0.6162], ["N", 0.0004, 0.3402, 0.6165], ["Ga", 0.1654, 0.6665, 0.5734], ["Ga", 0.3337, 0.0007, 0.5732], ["Ga", 0.1672, 0.1668, 0.5724], ["Ga", 0.3338, 0.5004, 0.5728], ["Ga", 0.5, 0.8335, 0.5733], ["Ga", 0.4999, 0.3334, 0.5725], ["Ga", 0.6672, 0.6674, 0.573], ["Ga", 0.8325, 0.9995, 0.5728], ["Ga", 0.6661, 0.1662, 0.5723], ["Ga", 0.8346, 0.5009, 0.5732], ["Ga", 0.001, 0.8336, 0.5725], ["Ga", 0.0001, 0.3351, 0.5727], ["N", 0.0, 0.5, 0.5582], ["N", 0.1667, 0.8333, 0.5582], ["N", 0.0, 0.0, 0.5582], ["N", 0.1667, 0.3333, 0.5582], ["N", 0.3333, 0.6667, 0.5582], ["N", 0.3333, 0.1667, 0.5582], ["N", 0.5, 0.5, 0.5582], ["N", 0.6667, 0.8333, 0.5582], ["N", 0.5, 0.0, 0.5582], ["N", 0.6667, 0.3333, 0.5582], ["N", 0.8333, 0.6667, 0.5582], ["N", 0.8333, 0.1667, 0.5582], ["Ga", 0.0, 0.5, 0.5142], ["Ga", 0.1667, 0.8333, 0.5142], ["Ga", 0.0, 0.0, 0.5142], ["Ga", 0.1667, 0.3333, 0.5142], ["Ga", 0.3333, 0.6667, 0.5142], ["Ga", 0.3333, 0.1667, 0.5142], ["Ga", 0.5, 0.5, 0.5142], ["Ga", 0.6667, 0.8333, 0.5142], ["Ga", 0.5, 0.0, 0.5142], ["Ga", 0.6667, 0.3333, 0.5142], ["Ga", 0.8333, 0.6667, 0.5142], ["Ga", 0.8333, 0.1667, 0.5142], ["N", 0.1667, 0.6667, 0.4998], ["N", 0.3333, 1.0, 0.4998], ["N", 0.1667, 0.1667, 0.4998], ["N", 0.3333, 0.5, 0.4998], ["N", 0.5, 0.8333, 0.4998], ["N", 0.5, 0.3333, 0.4998], ["N", 0.6667, 0.6667, 0.4998], ["N", 0.8333, 1.0, 0.4998], ["N", 0.6667, 0.1667, 0.4998], ["N", 0.8333, 0.5, 0.4998], ["N", 0.0, 0.8333, 0.4998], ["N", 1.0, 0.3333, 0.4998], ["Ga", 0.1667, 0.6667, 0.4558], ["Ga", 0.3333, 1.0, 0.4558], ["Ga", 0.1667, 0.1667, 0.4558], ["Ga", 0.3333, 0.5, 0.4558], ["Ga", 0.5, 0.8333, 0.4558], ["Ga", 0.5, 0.3333, 0.4558], ["Ga", 0.6667, 0.6667, 0.4558], ["Ga", 0.8333, 1.0, 0.4558], ["Ga", 0.6667, 0.1667, 0.4558], ["Ga", 0.8333, 0.5, 0.4558], ["Ga", 0.0, 0.8333, 0.4558], ["Ga", 1.0, 0.3333, 0.4558], ["N", 0.0, 0.5, 0.4414], ["N", 0.1667, 0.8333, 0.4414], ["N", 0.0, 0.0, 0.4414], ["N", 0.1667, 0.3333, 0.4414], ["N", 0.3333, 0.6667, 0.4414], ["N", 0.3333, 0.1667, 0.4414], ["N", 0.5, 0.5, 0.4414], ["N", 0.6667, 0.8333, 0.4414], ["N", 0.5, 0.0, 0.4414], ["N", 0.6667, 0.3333, 0.4414], ["N", 0.8333, 0.6667, 0.4414], ["N", 0.8333, 0.1667, 0.4414], ["Ga", 0.0, 0.5, 0.3974], ["Ga", 0.1667, 0.8333, 0.3974], ["Ga", 0.0, 0.0, 0.3974], ["Ga", 0.1667, 0.3333, 0.3974], ["Ga", 0.3333, 0.6667, 0.3974], ["Ga", 0.3333, 0.1667, 0.3974], ["Ga", 0.5, 0.5, 0.3974], ["Ga", 0.6667, 0.8333, 0.3974], ["Ga", 0.5, 0.0, 0.3974], ["Ga", 0.6667, 0.3333, 0.3974], ["Ga", 0.8333, 0.6667, 0.3974], ["Ga", 0.8333, 0.1667, 0.3974], ["N", 0.1667, 0.6667, 0.383], ["N", 0.3333, 1.0, 0.383], ["N", 0.1667, 0.1667, 0.383], ["N", 0.3333, 0.5, 0.383], ["N", 0.5, 0.8333, 0.383], ["N", 0.5, 0.3333, 0.383], ["N", 0.6667, 0.6667, 0.383], ["N", 0.8333, 1.0, 0.383], ["N", 0.6667, 0.1667, 0.383], ["N", 0.8333, 0.5, 0.383], ["N", 0.0, 0.8333, 0.383], ["N", 1.0, 0.3333, 0.383], ["H", 0.3333, 1.0, 0.3601], ["H", 0.1667, 0.1667, 0.3601], ["H", 0.3333, 0.5, 0.3601], ["H", 0.5, 0.8333, 0.3601], ["H", 0.6667, 0.6667, 0.3601], ["H", 0.6667, 0.1667, 0.3601], ["H", 0.8333, 0.5, 0.3601], ["H", 0.0, 0.8333, 0.3601], ["H", 1.0, 0.3333, 0.3601], ["Ga", 0.9987, 0.5009, 0.0006], ["Ga", 0.1638, 0.8324, 0.002], ["Ga", 0.9991, 0.0031, 0.9997], ["Ga", 0.1614, 0.3367, 0.0], ["Ga", 0.33, 0.6667, 0.9997], ["Ga", 0.3345, 0.1658, 0.0], ["Ga", 0.4958, 0.4962, 0.0], ["Ga", 0.6654, 0.8326, 0.001], ["Ga", 0.4996, 0.0013, 0.0005], ["Ga", 0.6639, 0.3319, 0.9992], ["Ga", 0.8267, 0.6638, 0.9991], ["Ga", 0.8319, 0.1656, 0.9995], ["N", 0.1654, 0.6668, 0.0155], ["N", 0.3321, 0.9996, 0.0151], ["N", 0.1678, 0.1704, 0.0134], ["N", 0.331, 0.5013, 0.014], ["N", 0.4974, 0.8329, 0.0137], ["N", 0.4993, 0.332, 0.015], ["N", 0.6613, 0.6645, 0.0146], ["N", 0.8318, 0.9995, 0.0153], ["N", 0.6657, 0.1668, 0.0139], ["N", 0.8305, 0.4987, 0.0137], ["N", 0.995, 0.8324, 0.0133], ["N", 0.9953, 0.3323, 0.0148], ["Ga", 0.1668, 0.6663, 0.0588], ["Ga", 0.3336, 0.0005, 0.0587], ["Ga", 0.1671, 0.1674, 0.0578], ["Ga", 0.3334, 0.5004, 0.0581], ["Ga", 0.4997, 0.8331, 0.0581], ["Ga", 0.5003, 0.3332, 0.0584], ["Ga", 0.6659, 0.6662, 0.0583], ["Ga", 0.8334, 0.0003, 0.0585], ["Ga", 0.6669, 0.167, 0.058], ["Ga", 0.8328, 0.4997, 0.0579], ["Ga", 0.9988, 0.8331, 0.0579], ["Ga", 0.9993, 0.3329, 0.0584], ["N", 0.0, 0.5, 0.0728], ["N", 0.1667, 0.8333, 0.0728], ["N", 0.0, 0.0, 0.0728], ["N", 0.1667, 0.3333, 0.0728], ["N", 0.3333, 0.6667, 0.0728], ["N", 0.3333, 0.1667, 0.0728], ["N", 0.5, 0.5, 0.0728], ["N", 0.6667, 0.8333, 0.0728], ["N", 0.5, 0.0, 0.0728], ["N", 0.6667, 0.3333, 0.0728], ["N", 0.8333, 0.6667, 0.0728], ["N", 0.8333, 0.1667, 0.0728], ["Ga", 0.0, 0.5, 0.1168], ["Ga", 0.1667, 0.8333, 0.1168], ["Ga", 0.0, 0.0, 0.1168], ["Ga", 0.1667, 0.3333, 0.1168], ["Ga", 0.3333, 0.6667, 0.1168], ["Ga", 0.3333, 0.1667, 0.1168], ["Ga", 0.5, 0.5, 0.1168], ["Ga", 0.6667, 0.8333, 0.1168], ["Ga", 0.5, 0.0, 0.1168], ["Ga", 0.6667, 0.3333, 0.1168], ["Ga", 0.8333, 0.6667, 0.1168], ["Ga", 0.8333, 0.1667, 0.1168], ["N", 0.1667, 0.6667, 0.1312], ["N", 0.3333, 1.0, 0.1312], ["N", 0.1667, 0.1667, 0.1312], ["N", 0.3333, 0.5, 0.1312], ["N", 0.5, 0.8333, 0.1312], ["N", 0.5, 0.3333, 0.1312], ["N", 0.6667, 0.6667, 0.1312], ["N", 0.8333, 1.0, 0.1312], ["N", 0.6667, 0.1667, 0.1312], ["N", 0.8333, 0.5, 0.1312], ["N", 0.0, 0.8333, 0.1312], ["N", 1.0, 0.3333, 0.1312], ["Ga", 0.1667, 0.6667, 0.1752], ["Ga", 0.3333, 1.0, 0.1752], ["Ga", 0.1667, 0.1667, 0.1752], ["Ga", 0.3333, 0.5, 0.1752], ["Ga", 0.5, 0.8333, 0.1752], ["Ga", 0.5, 0.3333, 0.1752], ["Ga", 0.6667, 0.6667, 0.1752], ["Ga", 0.8333, 1.0, 0.1752], ["Ga", 0.6667, 0.1667, 0.1752], ["Ga", 0.8333, 0.5, 0.1752], ["Ga", 0.0, 0.8333, 0.1752], ["Ga", 1.0, 0.3333, 0.1752], ["N", 0.0, 0.5, 0.1896], ["N", 0.1667, 0.8333, 0.1896], ["N", 0.0, 0.0, 0.1896], ["N", 0.1667, 0.3333, 0.1896], ["N", 0.3333, 0.6667, 0.1896], ["N", 0.3333, 0.1667, 0.1896], ["N", 0.5, 0.5, 0.1896], ["N", 0.6667, 0.8333, 0.1896], ["N", 0.5, 0.0, 0.1896], ["N", 0.6667, 0.3333, 0.1896], ["N", 0.8333, 0.6667, 0.1896], ["N", 0.8333, 0.1667, 0.1896], ["Ga", 0.0, 0.5, 0.2337], ["Ga", 0.1667, 0.8333, 0.2337], ["Ga", 0.0, 0.0, 0.2337], ["Ga", 0.1667, 0.3333, 0.2337], ["Ga", 0.3333, 0.6667, 0.2337], ["Ga", 0.3333, 0.1667, 0.2337], ["Ga", 0.5, 0.5, 0.2337], ["Ga", 0.6667, 0.8333, 0.2337], ["Ga", 0.5, 0.0, 0.2337], ["Ga", 0.6667, 0.3333, 0.2337], ["Ga", 0.8333, 0.6667, 0.2337], ["Ga", 0.8333, 0.1667, 0.2337], ["N", 0.1667, 0.6667, 0.248], ["N", 0.3333, 1.0, 0.248], ["N", 0.1667, 0.1667, 0.248], ["N", 0.3333, 0.5, 0.248], ["N", 0.5, 0.8333, 0.248], ["N", 0.5, 0.3333, 0.248], ["N", 0.6667, 0.6667, 0.248], ["N", 0.8333, 1.0, 0.248], ["N", 0.6667, 0.1667, 0.248], ["N", 0.8333, 0.5, 0.248], ["N", 0.0, 0.8333, 0.248], ["N", 1.0, 0.3333, 0.248], ["H", 0.3333, 1.0, 0.271], ["H", 0.1667, 0.1667, 0.271], ["H", 0.3333, 0.5, 0.271], ["H", 0.5, 0.8333, 0.271], ["H", 0.6667, 0.6667, 0.271], ["H", 0.6667, 0.1667, 0.271], ["H", 0.8333, 0.5, 0.271], ["H", 0.0, 0.8333, 0.271], ["H", 1.0, 0.3333, 0.271], ["O", 0.4803, 0.4619, 0.9593], ["Ta", 0.0137, 0.8201, 0.7017], ["O", 0.3321, 0.9928, 0.9117], ["O", 0.486, 0.9998, 0.9577], ["Ho", 0.3337, 0.369, 0.7001], ["O", 0.5934, 0.1722, 0.7909], ["Ho", 0.6077, 0.9448, 0.7059], ["Ta", 0.4986, 0.176, 0.9307], ["O", 0.1802, 0.9217, 0.8552], ["O", 0.763, 0.0432, 0.9015], ["O", 0.4629, 0.5394, 0.7333], ["Ta", 0.8114, 0.3925, 0.702], ["O", 0.3188, 0.6763, 0.9568], ["O", 0.0304, 0.5133, 0.9603], ["O", 0.3394, 0.6736, 0.8483], ["O", 0.6546, 0.8232, 0.6741], ["Ta", 0.641, 0.5162, 0.932], ["Ho", 0.8386, 0.952, 0.7597], ["Ho", 0.6711, 0.6576, 0.7022], ["Ta", 0.5164, 0.6588, 0.7669], ["O", 0.3733, 0.2474, 0.7332], ["O", 0.3445, 0.1595, 0.9585], ["O", 0.2799, 0.4705, 0.9076], ["O", 0.8782, 0.8144, 0.7274], ["Ta", 0.8256, 0.9919, 0.9389], ["O", 0.1473, 0.9975, 0.721], ["Ta", 0.7464, 0.2065, 0.7622], ["Ta", 0.7644, 0.7983, 0.8329], ["O", 0.6001, 0.6244, 0.9087], ["O", 0.3341, 0.0239, 0.7578], ["Ho", 0.0051, 0.5902, 0.8079], ["O", 0.8792, 0.8975, 0.9067], ["O", 0.6638, 0.205, 0.724], ["Ta", 0.1026, 0.9209, 0.816], ["Ho", 0.3703, 0.0561, 0.7026], ["O", 0.8145, 0.3841, 0.7905], ["O", 0.5053, 0.0129, 0.673], ["O", 0.2218, 0.2979, 0.7786], ["O", 0.9126, 0.189, 0.7751], ["O", 0.9634, 0.9476, 0.8473], ["O", 0.8684, 0.7088, 0.6722], ["O", 0.062, 0.6995, 0.7219], ["O", 0.4393, 0.947, 0.8412], ["O", 0.4043, 0.7265, 0.7779], ["Ta", 0.9378, 0.5578, 0.8845], ["O", 0.1629, 0.3667, 0.9583], ["O", 0.4844, 0.5054, 0.7939], ["O", 0.4825, 0.3214, 0.9116], ["O", 0.6442, 0.0083, 0.7625], ["O", 0.6385, 0.3098, 0.9572], ["Ta", 0.2291, 0.1153, 0.7574], ["O", 0.1817, 0.8338, 0.9607], ["O", 0.3613, 0.8228, 0.7193], ["O", 0.6817, 0.8476, 0.9594], ["O", 0.7797, 0.6311, 0.9592], ["O", 0.1061, 0.4784, 0.7889], ["O", 0.2727, 0.1239, 0.8051], ["O", 0.6913, 0.3328, 0.6697], ["Ta", 0.2941, 0.7954, 0.8643], ["O", 0.3399, 0.1917, 0.6727], ["Ta", 0.0396, 0.9336, 0.8866], ["O", 0.8352, 0.0538, 0.719], ["O", 0.0097, 0.4542, 0.9023], ["O", 0.2195, 0.7003, 0.9068], ["O", 0.1817, 0.8197, 0.8001], ["O", 0.1441, 0.3087, 0.671], ["Ta", 0.6875, 0.3068, 0.8246], ["O", 0.5271, 0.3222, 0.829], ["O", 0.2875, 0.6397, 0.6712], ["O", 0.1565, 0.1082, 0.9005], ["O", 0.8362, 0.4716, 0.8457], ["O", 0.7086, 0.1742, 0.8454], ["Ta", 0.1601, 0.5145, 0.9328], ["O", 0.8278, 0.1444, 0.9586], ["O", 0.6511, 0.6326, 0.8491], ["O", 0.9924, 0.0249, 0.9587], ["O", 0.1084, 0.2239, 0.727], ["O", 0.5952, 0.1463, 0.8989], ["O", 0.6967, 0.7826, 0.7929], ["O", 0.9869, 0.5029, 0.6777], ["Ta", 0.206, 0.6604, 0.7059], ["O", 0.5105, 0.5059, 0.6718], ["O", 0.8555, 0.1838, 0.6709], ["O", 0.7676, 0.4888, 0.9044], ["Ho", 0.4276, 0.936, 0.7891], ["O", 0.3189, 0.3848, 0.8464], ["O", 0.9209, 0.7497, 0.8147], ["Ta", 0.0861, 0.3551, 0.7599], ["Ho", 0.2759, 0.2856, 0.9308], ["O", 0.9189, 0.3524, 0.7361], ["O", 0.0412, 0.9876, 0.7795], ["Ta", 0.9852, 0.148, 0.6915], ["O", 0.997, 0.0021, 0.6724], ["O", 0.6819, 0.8979, 0.8487], ["O", 0.0953, 0.6505, 0.8527], ["O", 0.6367, 0.7917, 0.7369], ["O", 0.179, 0.8551, 0.674], ["O", 0.4656, 0.8575, 0.8933], ["O", 0.0023, 0.7453, 0.8967], ["Ho", 0.4444, 0.5837, 0.8739], ["Ta", 0.3678, 0.3338, 0.8128], ["O", 0.7619, 0.5087, 0.7185], ["Ta", 0.3218, 0.8516, 0.9364], ["Ta", 0.6255, 0.0166, 0.8748], ["O", 0.1912, 0.5098, 0.729]]}, "structure_after_r2scan": {"lattice_angstrom": [[9.567, 5.524, 0.0], [-9.567, 5.524, 0.0], [0.0, 0.0, 44.463]], "sites_fractional": [["Ga", 0.9996, 0.5013, 0.6341], ["Ga", 0.1706, 0.8375, 0.6316], ["Ga", 0.9997, 0.9998, 0.6289], ["Ga", 0.1646, 0.3332, 0.6297], ["Ga", 0.3306, 0.6646, 0.6305], ["Ga", 0.3343, 0.1709, 0.6316], ["Ga", 0.503, 0.5007, 0.6309], ["Ga", 0.6645, 0.8311, 0.633], ["Ga", 0.5012, 0.0012, 0.632], ["Ga", 0.6665, 0.333, 0.6288], ["Ga", 0.8379, 0.671, 0.6304], ["Ga", 0.8333, 0.1704, 0.6295], ["N", 0.1636, 0.6672, 0.6174], ["N", 0.3354, 0.0034, 0.6172], ["N", 0.1664, 0.167, 0.6159], ["N", 0.3339, 0.4993, 0.6167], ["N", 0.4985, 0.832, 0.6174], ["N", 0.501, 0.3344, 0.6159], ["N", 0.6699, 0.6688, 0.6169], ["N", 0.8308, 0.9996, 0.617], ["N", 0.6661, 0.1654, 0.6158], ["N", 0.8364, 0.5032, 0.6171], ["N", 0.0042, 0.8362, 0.6162], ["N", 0.0007, 0.3389, 0.6165], ["Ga", 0.1654, 0.6664, 0.5733], ["Ga", 0.3338, 0.0006, 0.5732], ["Ga", 0.1672, 0.1668, 0.5724], ["Ga", 0.3337, 0.5, 0.5728], ["Ga", 0.5001, 0.8334, 0.5733], ["Ga", 0.4998, 0.3334, 0.5725], ["Ga", 0.6671, 0.6673, 0.573], ["Ga", 0.8322, 0.9994, 0.5729], ["Ga", 0.6661, 0.1658, 0.5723], ["Ga", 0.8347, 0.5008, 0.573], ["Ga", 0.001, 0.8336, 0.5724], ["Ga", 0.0003, 0.335, 0.5727], ["N", 0.0, 0.5, 0.5582], ["N", 0.1667, 0.8333, 0.5582], ["N", 0.0, 0.0, 0.5582], ["N", 0.1667, 0.3333, 0.5582], ["N", 0.3333, 0.6667, 0.5582], ["N", 0.3333, 0.1667, 0.5582], ["N", 0.5, 0.5, 0.5582], ["N", 0.6667, 0.8333, 0.5582], ["N", 0.5, 0.0, 0.5582], ["N", 0.6667, 0.3333, 0.5582], ["N", 0.8333, 0.6667, 0.5582], ["N", 0.8333, 0.1667, 0.5582], ["Ga", 0.0, 0.5, 0.5142], ["Ga", 0.1667, 0.8333, 0.5142], ["Ga", 0.0, 0.0, 0.5142], ["Ga", 0.1667, 0.3333, 0.5142], ["Ga", 0.3333, 0.6667, 0.5142], ["Ga", 0.3333, 0.1667, 0.5142], ["Ga", 0.5, 0.5, 0.5142], ["Ga", 0.6667, 0.8333, 0.5142], ["Ga", 0.5, 0.0, 0.5142], ["Ga", 0.6667, 0.3333, 0.5142], ["Ga", 0.8333, 0.6667, 0.5142], ["Ga", 0.8333, 0.1667, 0.5142], ["N", 0.1667, 0.6667, 0.4998], ["N", 0.3333, 1.0, 0.4998], ["N", 0.1667, 0.1667, 0.4998], ["N", 0.3333, 0.5, 0.4998], ["N", 0.5, 0.8333, 0.4998], ["N", 0.5, 0.3333, 0.4998], ["N", 0.6667, 0.6667, 0.4998], ["N", 0.8333, 1.0, 0.4998], ["N", 0.6667, 0.1667, 0.4998], ["N", 0.8333, 0.5, 0.4998], ["N", 0.0, 0.8333, 0.4998], ["N", 1.0, 0.3333, 0.4998], ["Ga", 0.1667, 0.6667, 0.4558], ["Ga", 0.3333, 1.0, 0.4558], ["Ga", 0.1667, 0.1667, 0.4558], ["Ga", 0.3333, 0.5, 0.4558], ["Ga", 0.5, 0.8333, 0.4558], ["Ga", 0.5, 0.3333, 0.4558], ["Ga", 0.6667, 0.6667, 0.4558], ["Ga", 0.8333, 1.0, 0.4558], ["Ga", 0.6667, 0.1667, 0.4558], ["Ga", 0.8333, 0.5, 0.4558], ["Ga", 0.0, 0.8333, 0.4558], ["Ga", 1.0, 0.3333, 0.4558], ["N", 0.0, 0.5, 0.4414], ["N", 0.1667, 0.8333, 0.4414], ["N", 0.0, 0.0, 0.4414], ["N", 0.1667, 0.3333, 0.4414], ["N", 0.3333, 0.6667, 0.4414], ["N", 0.3333, 0.1667, 0.4414], ["N", 0.5, 0.5, 0.4414], ["N", 0.6667, 0.8333, 0.4414], ["N", 0.5, 0.0, 0.4414], ["N", 0.6667, 0.3333, 0.4414], ["N", 0.8333, 0.6667, 0.4414], ["N", 0.8333, 0.1667, 0.4414], ["Ga", 0.0, 0.5, 0.3974], ["Ga", 0.1667, 0.8333, 0.3974], ["Ga", 0.0, 0.0, 0.3974], ["Ga", 0.1667, 0.3333, 0.3974], ["Ga", 0.3333, 0.6667, 0.3974], ["Ga", 0.3333, 0.1667, 0.3974], ["Ga", 0.5, 0.5, 0.3974], ["Ga", 0.6667, 0.8333, 0.3974], ["Ga", 0.5, 0.0, 0.3974], ["Ga", 0.6667, 0.3333, 0.3974], ["Ga", 0.8333, 0.6667, 0.3974], ["Ga", 0.8333, 0.1667, 0.3974], ["N", 0.1667, 0.6667, 0.383], ["N", 0.3333, 1.0, 0.383], ["N", 0.1667, 0.1667, 0.383], ["N", 0.3333, 0.5, 0.383], ["N", 0.5, 0.8333, 0.383], ["N", 0.5, 0.3333, 0.383], ["N", 0.6667, 0.6667, 0.383], ["N", 0.8333, 1.0, 0.383], ["N", 0.6667, 0.1667, 0.383], ["N", 0.8333, 0.5, 0.383], ["N", 0.0, 0.8333, 0.383], ["N", 1.0, 0.3333, 0.383], ["H", 0.3333, 1.0, 0.3601], ["H", 0.1667, 0.1667, 0.3601], ["H", 0.3333, 0.5, 0.3601], ["H", 0.5, 0.8333, 0.3601], ["H", 0.6667, 0.6667, 0.3601], ["H", 0.6667, 0.1667, 0.3601], ["H", 0.8333, 0.5, 0.3601], ["H", 0.0, 0.8333, 0.3601], ["H", 1.0, 0.3333, 0.3601], ["Ga", 0.0006, 0.4994, 1.0], ["Ga", 0.1656, 0.8313, 0.0012], ["Ga", 0.003, 0.0043, 0.0], ["Ga", 0.1629, 0.3364, 0.001], ["Ga", 0.3315, 0.6661, 0.9994], ["Ga", 0.3372, 0.1656, 0.0008], ["Ga", 0.4969, 0.4952, 0.0005], ["Ga", 0.6684, 0.8322, 0.0011], ["Ga", 0.4999, 0.9995, 0.9998], ["Ga", 0.6644, 0.3309, 0.9989], ["Ga", 0.8287, 0.6632, 0.9998], ["Ga", 0.8335, 0.1644, 0.9992], ["N", 0.1667, 0.6659, 0.0151], ["N", 0.3333, 0.9976, 0.015], ["N", 0.1705, 0.1707, 0.0139], ["N", 0.3329, 0.5017, 0.0143], ["N", 0.4998, 0.8326, 0.0134], ["N", 0.5016, 0.3315, 0.0154], ["N", 0.6632, 0.6638, 0.0148], ["N", 0.8348, 0.9993, 0.0153], ["N", 0.6664, 0.1654, 0.0133], ["N", 0.8322, 0.4972, 0.0135], ["N", 0.9977, 0.8326, 0.0131], ["N", 0.9957, 0.3312, 0.0149], ["Ga", 0.1668, 0.6663, 0.0585], ["Ga", 0.3337, 0.9999, 0.0586], ["Ga", 0.1674, 0.1675, 0.0582], ["Ga", 0.3336, 0.5007, 0.0582], ["Ga", 0.4997, 0.8332, 0.0579], ["Ga", 0.5006, 0.3332, 0.0586], ["Ga", 0.6661, 0.6662, 0.0584], ["Ga", 0.8337, 0.0003, 0.0585], ["Ga", 0.6669, 0.1668, 0.0578], ["Ga", 0.833, 0.4992, 0.0578], ["Ga", 0.9993, 0.8332, 0.0579], ["Ga", 0.999, 0.3329, 0.0584], ["N", 0.0, 0.5, 0.0728], ["N", 0.1667, 0.8333, 0.0728], ["N", 0.0, 0.0, 0.0728], ["N", 0.1667, 0.3333, 0.0728], ["N", 0.3333, 0.6667, 0.0728], ["N", 0.3333, 0.1667, 0.0728], ["N", 0.5, 0.5, 0.0728], ["N", 0.6667, 0.8333, 0.0728], ["N", 0.5, 0.0, 0.0728], ["N", 0.6667, 0.3333, 0.0728], ["N", 0.8333, 0.6667, 0.0728], ["N", 0.8333, 0.1667, 0.0728], ["Ga", 0.0, 0.5, 0.1168], ["Ga", 0.1667, 0.8333, 0.1168], ["Ga", 0.0, 0.0, 0.1168], ["Ga", 0.1667, 0.3333, 0.1168], ["Ga", 0.3333, 0.6667, 0.1168], ["Ga", 0.3333, 0.1667, 0.1168], ["Ga", 0.5, 0.5, 0.1168], ["Ga", 0.6667, 0.8333, 0.1168], ["Ga", 0.5, 0.0, 0.1168], ["Ga", 0.6667, 0.3333, 0.1168], ["Ga", 0.8333, 0.6667, 0.1168], ["Ga", 0.8333, 0.1667, 0.1168], ["N", 0.1667, 0.6667, 0.1312], ["N", 0.3333, 1.0, 0.1312], ["N", 0.1667, 0.1667, 0.1312], ["N", 0.3333, 0.5, 0.1312], ["N", 0.5, 0.8333, 0.1312], ["N", 0.5, 0.3333, 0.1312], ["N", 0.6667, 0.6667, 0.1312], ["N", 0.8333, 1.0, 0.1312], ["N", 0.6667, 0.1667, 0.1312], ["N", 0.8333, 0.5, 0.1312], ["N", 0.0, 0.8333, 0.1312], ["N", 1.0, 0.3333, 0.1312], ["Ga", 0.1667, 0.6667, 0.1752], ["Ga", 0.3333, 1.0, 0.1752], ["Ga", 0.1667, 0.1667, 0.1752], ["Ga", 0.3333, 0.5, 0.1752], ["Ga", 0.5, 0.8333, 0.1752], ["Ga", 0.5, 0.3333, 0.1752], ["Ga", 0.6667, 0.6667, 0.1752], ["Ga", 0.8333, 1.0, 0.1752], ["Ga", 0.6667, 0.1667, 0.1752], ["Ga", 0.8333, 0.5, 0.1752], ["Ga", 0.0, 0.8333, 0.1752], ["Ga", 1.0, 0.3333, 0.1752], ["N", 0.0, 0.5, 0.1896], ["N", 0.1667, 0.8333, 0.1896], ["N", 0.0, 0.0, 0.1896], ["N", 0.1667, 0.3333, 0.1896], ["N", 0.3333, 0.6667, 0.1896], ["N", 0.3333, 0.1667, 0.1896], ["N", 0.5, 0.5, 0.1896], ["N", 0.6667, 0.8333, 0.1896], ["N", 0.5, 0.0, 0.1896], ["N", 0.6667, 0.3333, 0.1896], ["N", 0.8333, 0.6667, 0.1896], ["N", 0.8333, 0.1667, 0.1896], ["Ga", 0.0, 0.5, 0.2337], ["Ga", 0.1667, 0.8333, 0.2337], ["Ga", 0.0, 0.0, 0.2337], ["Ga", 0.1667, 0.3333, 0.2337], ["Ga", 0.3333, 0.6667, 0.2337], ["Ga", 0.3333, 0.1667, 0.2337], ["Ga", 0.5, 0.5, 0.2337], ["Ga", 0.6667, 0.8333, 0.2337], ["Ga", 0.5, 0.0, 0.2337], ["Ga", 0.6667, 0.3333, 0.2337], ["Ga", 0.8333, 0.6667, 0.2337], ["Ga", 0.8333, 0.1667, 0.2337], ["N", 0.1667, 0.6667, 0.248], ["N", 0.3333, 1.0, 0.248], ["N", 0.1667, 0.1667, 0.248], ["N", 0.3333, 0.5, 0.248], ["N", 0.5, 0.8333, 0.248], ["N", 0.5, 0.3333, 0.248], ["N", 0.6667, 0.6667, 0.248], ["N", 0.8333, 1.0, 0.248], ["N", 0.6667, 0.1667, 0.248], ["N", 0.8333, 0.5, 0.248], ["N", 0.0, 0.8333, 0.248], ["N", 1.0, 0.3333, 0.248], ["H", 0.3333, 1.0, 0.271], ["H", 0.1667, 0.1667, 0.271], ["H", 0.3333, 0.5, 0.271], ["H", 0.5, 0.8333, 0.271], ["H", 0.6667, 0.6667, 0.271], ["H", 0.6667, 0.1667, 0.271], ["H", 0.8333, 0.5, 0.271], ["H", 0.0, 0.8333, 0.271], ["H", 1.0, 0.3333, 0.271], ["O", 0.4841, 0.4587, 0.9601], ["Ta", 0.0083, 0.8036, 0.7022], ["O", 0.3313, 0.9985, 0.9128], ["O", 0.4857, 0.9945, 0.9571], ["Ho", 0.3324, 0.3617, 0.6997], ["O", 0.5906, 0.1536, 0.7911], ["Ho", 0.6017, 0.9324, 0.7059], ["Ta", 0.4963, 0.1736, 0.9293], ["O", 0.1738, 0.9376, 0.8518], ["O", 0.7814, 0.0492, 0.9019], ["O", 0.4676, 0.5257, 0.7333], ["Ta", 0.811, 0.3846, 0.7011], ["O", 0.3214, 0.674, 0.9567], ["O", 0.0336, 0.5084, 0.9597], ["O", 0.3736, 0.6295, 0.8538], ["O", 0.6513, 0.8147, 0.6742], ["Ta", 0.6459, 0.5083, 0.9342], ["Ho", 0.8313, 0.9401, 0.7587], ["Ho", 0.6679, 0.6497, 0.7021], ["Ta", 0.5126, 0.646, 0.7668], ["O", 0.3688, 0.2388, 0.7325], ["O", 0.3462, 0.1564, 0.9596], ["O", 0.2753, 0.4476, 0.909], ["O", 0.8746, 0.8008, 0.728], ["Ta", 0.8388, 0.9895, 0.939], ["O", 0.1392, 0.9857, 0.719], ["Ta", 0.7428, 0.1945, 0.7611], ["Ta", 0.7555, 0.7866, 0.8331], ["O", 0.6046, 0.6122, 0.9097], ["O", 0.3293, 0.0097, 0.7531], ["Ho", 0.0025, 0.5806, 0.8072], ["O", 0.8811, 0.8867, 0.9075], ["O", 0.664, 0.201, 0.7233], ["Ta", 0.0918, 0.9076, 0.8136], ["Ho", 0.361, 0.0426, 0.7009], ["O", 0.8101, 0.3732, 0.7892], ["O", 0.5023, 0.004, 0.6731], ["O", 0.2147, 0.2858, 0.7776], ["O", 0.906, 0.1757, 0.7741], ["O", 0.9473, 0.9373, 0.8466], ["O", 0.8645, 0.7021, 0.672], ["O", 0.0634, 0.6891, 0.7226], ["O", 0.4046, 0.8862, 0.8338], ["O", 0.3959, 0.7099, 0.7763], ["Ta", 0.9372, 0.5477, 0.8833], ["O", 0.1631, 0.3615, 0.9596], ["O", 0.4739, 0.496, 0.7952], ["O", 0.4718, 0.3164, 0.9104], ["O", 0.6363, 0.9959, 0.7598], ["O", 0.636, 0.3123, 0.9567], ["Ta", 0.223, 0.1028, 0.7549], ["O", 0.1824, 0.8272, 0.96], ["O", 0.3595, 0.809, 0.7194], ["O", 0.6964, 0.8458, 0.9598], ["O", 0.7868, 0.6291, 0.9598], ["O", 0.0996, 0.4662, 0.7882], ["O", 0.2762, 0.11, 0.8003], ["O", 0.6908, 0.3307, 0.6691], ["Ta", 0.311, 0.7466, 0.862], ["O", 0.3378, 0.1868, 0.6726], ["Ta", 0.0387, 0.9296, 0.884], ["O", 0.8295, 0.0413, 0.7178], ["O", 0.016, 0.4517, 0.9019], ["O", 0.2298, 0.6928, 0.9065], ["O", 0.165, 0.8051, 0.796], ["O", 0.1434, 0.3044, 0.671], ["Ta", 0.6836, 0.2941, 0.823], ["O", 0.5288, 0.3168, 0.827], ["O", 0.2891, 0.633, 0.6709], ["O", 0.1474, 0.1034, 0.8995], ["O", 0.8409, 0.4594, 0.845], ["O", 0.6966, 0.16, 0.8458], ["Ta", 0.1657, 0.5099, 0.9328], ["O", 0.8334, 0.1396, 0.9586], ["O", 0.6522, 0.6212, 0.8503], ["O", 0.011, 0.0351, 0.9587], ["O", 0.1042, 0.2106, 0.7267], ["O", 0.6025, 0.1454, 0.9005], ["O", 0.6901, 0.7724, 0.7927], ["O", 0.9905, 0.5007, 0.6776], ["Ta", 0.2044, 0.6473, 0.7056], ["O", 0.5076, 0.5, 0.6718], ["O", 0.855, 0.1871, 0.6712], ["O", 0.7731, 0.482, 0.905], ["Ho", 0.4135, 0.917, 0.7842], ["O", 0.2955, 0.3319, 0.8452], ["O", 0.9123, 0.7355, 0.8153], ["Ta", 0.082, 0.344, 0.7592], ["Ho", 0.2557, 0.26, 0.9336], ["O", 0.9186, 0.3403, 0.735], ["O", 0.0353, 0.9825, 0.7783], ["Ta", 0.9813, 0.1434, 0.6911], ["O", 0.9908, 0.9991, 0.6715], ["O", 0.68, 0.8937, 0.8495], ["O", 0.1139, 0.6363, 0.8504], ["O", 0.6329, 0.7803, 0.7365], ["O", 0.1755, 0.8485, 0.6739], ["O", 0.4687, 0.8687, 0.8923], ["O", 0.007, 0.7385, 0.892], ["Ho", 0.4448, 0.5039, 0.876], ["Ta", 0.3591, 0.3128, 0.8101], ["O", 0.7653, 0.5037, 0.7177], ["Ta", 0.3225, 0.8501, 0.9349], ["Ta", 0.6405, 0.0152, 0.8763], ["O", 0.1926, 0.4964, 0.7284]]}, "definitions": "The barrier for holes is the channel's valence edge less the insulator's, and that for electrons is the insulator's conduction edge less the channel's. By our own rule, the glass's valence edge passes over one filled level for every 20 anions, which in oxides usually puts it 0.2 to 0.7 eV under the highest, and with nitrogen can put it further. Its conduction edge passes over up to as many empty levels that are spread over fewer than ten atoms.", "run_times": ["r²SCAN and HSE06 on the channel's crystal in our DFT code (4 atoms): 11 s on 16 vCPUs (Intel Xeon).", "melt, quench and vibrations of the glass with PET-MAD, 6 runs (96 atoms): 1,197 to 1,975 s each on 4 vCPUs (AMD EPYC).", "r²SCAN relaxation of the glass in our DFT code, 6 runs (96 atoms): 202 to 640 s each on 16 vCPUs (AMD EPYC, Intel Xeon).", "levels of the glass in our DFT code, once with HSE06 and twice with dielectric-dependent PBE0, 6 runs (96 atoms): 179 to 404 s each on 16 vCPUs (AMD EPYC, Intel Xeon).", "melt and quench of the insulator on the channel with PET-MAD, 10 runs (273 atoms): 1,028 to 1,624 s each on 16 vCPUs (AMD EPYC).", "r²SCAN relaxation of the stack in our DFT code, 10 runs (363 atoms): 304 to 874 s each on 16 vCPUs (AMD EPYC, Intel Xeon)."]}